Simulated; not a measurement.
{"formula": "BaNb2O6", "space_group": "C222_1", "property": "surface energy and band edges", "of": {"face": "(0 0 1)", "terminations": ["Ba2O2, with 3 O at 1.44 Å beneath it as cut", "3 O, with 2 Nb at 0.37 Å beneath it as cut"]}, "method": {"name": "r²SCAN on a slab, with HSE06 for the band edges that are marked so", "program": "dft", "known_error": "In our tests on ten faces, ionisation energies were on average 0.4 eV off in HSE06 and 0.8 in r²SCAN, and up to 1.1 and 1.7 too low (MgO), and seven faces' affinities 0.3 and 0.4 eV off on average, and up to 0.9 and 1.2; the surface energy is untested."}, "notes": ["The band edges are the crystal's own, and leave out the face's states in the gap, which either side may hold.", "The cut breaks 18.7 Ba–O (2.75 to 3.18 Å) and 4.2 Nb–O (1.97 to 1.99 Å) bonds per nm², for the two new faces together.", "The slab's two sides differ, so its energy and stress are their means, and any pair of numbers is in the order of the terminations.", "The slab is bare and stoichiometric. A learned potential (PET-OMat) chose its cut and starting positions, from which r²SCAN relaxed it, with its middle held. A reconstruction may have been missed.", "The remaining notes are on the crystal's structure and ground state.", "A real form can lie above another if it is made at high pressure or temperature. DFT can also misrank two forms, as r²SCAN puts rutile above anatase, and hcp Co above bcc.", "In a wide-gap oxide of Ti, V, Nb, Ta, Mo or W, the gap in r²SCAN is typically 0 to 15% below the measured edge of absorption, by our tests."], "structure": {"cell": {"a": 7.821, "b": 12.28, "c": 10.34}, "sites": [["Ba", "4b", 0, 0.0735, 0.25], ["Ba", "4b", 0, 0.6304, 0.25], ["Nb", "8c", 0.2284, 0.3617, 0.0722], ["Nb", "8c", 0.2318, 0.1431, 0.9228], ["O", "4a", 0.1979, 0, 0], ["O", "4a", 0.8089, 0, 0], ["O", "8c", -0.0003, 0.3799, 0.4649], ["O", "8c", -0.0021, 0.1589, 0.6146], ["O", "8c", 0.2197, 0.201, 0.3914], ["O", "8c", 0.2147, 0.4189, 0.25], ["O", "8c", 0.2191, 0.2035, 0.1078]], "relaxed_in": "r²SCAN", "starting_structure": "a measured one from the Crystallography Open Database", "slab": {"atoms": 72, "thickness_A": 20.7, "surface_cell": {"a": 7.28, "b": 7.28, "gamma": 115.0}}}, "values": {"mean_surface_energy_J_per_m2": 0.94, "ionisation_energy_eV": [5.11, 7.04], "electron_affinity_eV": [1.67, 3.59], "ionisation_energy_hse06_eV": [5.84, 7.76], "electron_affinity_hse06_eV": [1.39, 3.31], "filled_surface_states_above_valence_top_eV": 0.19, "mean_tensile_surface_stress_averaged_over_directions_N_per_m": 0.2, "outer_atoms_move_out_from_slab_middle_A": [{"O": -0.03, "Ba": -0.47}, {"O": {"least": -0.01, "greatest": 0.16}}]}, "ground_state": {"method": "r²SCAN", "program": "dft", "energy_above_hull_meV_per_atom": 7, "magnetic_order": "none"}, "notes_on_the_results": {"notes": ["Another cut of this face gives 0.89 J/m², as the mean of its two sides.", "Another cut of this face gives 1.29 J/m².", "The remaining notes are on the crystal's structure and ground state.", "The crystal lies 7 meV per atom above another structure of this formula, a measured one (COD 1534920) in space group P2_1/c."]}, "run_times": {"this_property": ["The learned potential PET-OMat, first guess at the structure, which DFT may not use (36 atoms): 12 s on 4 vCPUs (AMD EPYC).", "The learned potential PET-OMat, screening and relaxations of candidate slabs, 5 runs: from 3.5 min (at most 128 atoms, 1 face) to 13 min (at most 128 atoms, 11 faces) on 16 vCPUs (AMD EPYC), summing to 36 min.", "r²SCAN relaxation in a fixed cell, 12 runs (cell with vacuum): from 39 s (36 atoms, 9 k-points, 8 steps) to 3.9 min (144 atoms, 6 k-points, 9 steps) on 16 vCPUs (AMD EPYC), summing to 19 min.", "r²SCAN single point, 18 runs: from 17 s (36 atoms, 9 k-points, cell with vacuum) to 2.3 min (144 atoms, 6 k-points, cell with vacuum) on 16 vCPUs (AMD EPYC), summing to 13 min.", "r²SCAN single point, 6 runs: from 27 s (36 atoms, 3×3×3 k-mesh) to 47 s (36 atoms, 24 k-points) on 4 vCPUs (AMD EPYC), summing to 3.7 min.", "r²SCAN single point with band energies, 6 runs (cell with vacuum): from 80 s (72 atoms, 9 k-points, bands at 20 k-points) to 4.9 min (144 atoms, 6 k-points, bands at 14 k-points) on 16 vCPUs (AMD EPYC), summing to 14 min.", "r²SCAN single point with band energies, 2 runs (36 atoms, bands at 1 k-point): 23 s (16 k-points) and 27 s (18 k-points) on 4 vCPUs (AMD EPYC).", "HSE06 single point with band energies (36 atoms, 16 k-points, bands at 4 k-points): 90 s on 16 vCPUs (AMD EPYC).", "HSE06 single point, 5 runs (cell with vacuum): from 7.2 min (36 atoms, 4 k-points) to 90 min (72 atoms, 4 k-points) on 16 vCPUs (AMD EPYC), summing to 2.8 h.", "HSE06 single point, unfinished (72 atoms, 4 k-points, cell with vacuum): 5.6 h on 16 vCPUs (AMD EPYC).", "Together these used 156 vCPU-hours.", "These runs were for 6 cuts of its faces together."]}}